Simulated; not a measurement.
{"material": "amorphous SiO₂/largely crystalline HfO₂ with an oxide layer of 75% Pr and 25% P", "family": "dipole layers between amorphous silica and largely crystalline hafnia", "design": {"dopant": "Pr", "codopant": "P", "share": 25}, "added_cations_1e14_per_cm2": {"P": 1.81, "Pr": 5.44}, "method": "Learned potentials made this structure. NEP89 quenched the two films, and PET-MAD relaxed them, and then, with every mass set to 25 u, melted the middle of the stack at 5000 K, held it at 3200 K for 4.5 ps, cooled it to 1400 K in 9 ps and then to 100 K, and relaxed it. r²SCAN in our DFT code at 500 eV (PAW, Γ point, dipole correction) then relaxed it for up to 12 steps, towards 0.12 eV/Å. Atoms tagged 0 stayed where the potentials put them, and those tagged 2 moved as one body. The undoped stacks' and crystalline oxides' values were calculated beforehand in our DFT code, with the same PAW files. A threshold shift is the vacuum step of a blank, which is the same stack with a layer of HfO₂, less this stack's. The learned potential is poor for open 4f shells, so it melted La in place of Pr, and only the DFT relaxation tells the two apart. There Pr is trivalent, with its 4f electrons held in the core, so their levels are left out of the gap. In trials with P alone, no chain of bonds joined the silica to the hafnia in 3 of 16 cells. The shift of such a cell is that of two separate faces with the oxide between them, and not of a bonded gate stack.", "check_against_measurements": "This method missed its check: for six elements, differences between mean shifts were 0.32 V off, where 0.25 was allowed and predicting no change gives 0.44. That supports a large change's direction, and not its size. The other quantities are unchecked. No measured shift was compared for P. No measured shift was compared for Pr.", "limits": "There is no silicon channel, gate metal or fixed charge, and the layer was put at the interface by hand. The potentials have no explicit long-range electrostatics. PET-MAD's energies favour large dipoles more than r²SCAN's do, so it probably exaggerates differences between layers. The slab's free faces can set its gap. The melt's height is fixed by an assumed volume for each oxide, which the added thickness mostly repeats.", "note": "This is one small glass. Its step scatters from glass to glass by 0.6 to 1.2 V, depending on the layer, so only the mean of many is a prediction. A state's shares are as our DFT code divides it among the atoms, and another division would give other shares.", "caution": "Some of these results are doubtful; see the notes after them.", "zero_of_the_shifts": "The blank only adds HfO₂ to HfO₂, which should shift nothing, yet its vacuum step lies 0.26 ± 0.05 V from that of the stack with no layer, for an unknown cause. So the zero of these shifts is unsure by about that much, and those from the blank were mostly more negative than the measured ones.", "threshold_shift_of_all_cells_V": {"mean": -0.484, "standard_error": 0.085, "cells": 127, "mean_from_the_stack_with_no_layer": -0.223}, "r2SCAN": {"vacuum_step_hafnia_less_silica_eV": -1.788, "slab_gap_eV": 4.178, "highest_filled_state_shares": {"O": 0.95, "Si": 0.04, "Hf": 0.0, "Pr": 0.01, "P": 0.0}, "lowest_empty_state_shares": {"O": 0.39, "Si": 0.0, "Hf": 0.61, "Pr": 0.0, "P": 0.0}, "threshold_shift_V": -0.215, "largest_force_left_eV_per_angstrom": 0.114, "dopants": {"P": {"effective_coordination_number": 3.92, "oxygen_bond_angstrom": 1.538, "share_of_its_oxygens_on_Si": 0.38, "share_of_its_oxygens_on_Hf": 0.12}, "Pr": {"effective_coordination_number": 6.3, "oxygen_bond_angstrom": 2.459, "share_of_its_oxygens_on_Si": 0.47, "share_of_its_oxygens_on_Hf": 0.5}}, "Si_O_Si_bridges": 43, "oxygens_on_one_Si": 12, "O_O_bonds": 0}, "structure_from_the_learned_potentials": {"cell_angstrom": [10.5, 10.5, 31.0], "elements": "O O Si O Si Si Si O O O O Si O O O O O O O Si O Si O Si O Si Si O O Si O Si O O O O O Si O O Si O Si Si O O Si O O O O Si Si O O O Si O Si O O O O O O O O Si O Si Si O Hf O O Hf O Hf O O Hf O Hf O O O O O Hf Hf O O Hf O O O O Hf O O Hf O O O O O O O Hf Hf O O O O Hf O Hf O Hf Hf O O Hf Hf Hf O O Hf O O Hf O Hf O O O O Hf O Hf O O O O O O Pr Pr O Pr Pr O O O Pr P O P O O O O Pr O O O", "tags": "0111000110110110100101010110110110111100010001011111101100011000100111012211111112222121122112112121121111221221212222211222112122222111221121211111111111111111111111", "positions_angstrom": [[1.367, 3.552, 9.499], [3.016, 5.442, 10.556], [6.648, 5.161, 10.04], [5.519, 2.578, 15.418], [2.68, 0.043, 7.704], [1.785, 3.06, 8.002], [7.221, 2.867, 6.387], [1.938, 1.357, 12.975], [8.98, 10.279, 11.28], [1.906, 1.447, 7.936], [6.873, 8.826, 11.933], [1.045, 0.222, 13.637], [5.672, 4.278, 9.091], [6.71, 10.029, 16.828], [6.264, 5.473, 13.671], [3.459, 10.0, 9.05], [5.705, 7.113, 15.615], [0.466, 3.497, 7.077], [2.461, 7.602, 9.029], [2.941, 2.608, 12.954], [6.526, 1.433, 5.986], [5.848, 5.543, 15.299], [8.234, 2.994, 7.74], [7.376, 10.035, 11.027], [9.153, 5.465, 7.01], [4.043, 6.366, 11.424], [6.79, 2.12, 14.523], [6.089, 9.77, 7.22], [6.401, 0.85, 11.206], [5.294, 0.896, 12.388], [8.081, 5.749, 9.328], [10.209, 9.228, 11.234], [3.133, 3.266, 14.415], [5.876, 3.805, 6.6], [10.304, 0.886, 14.483], [9.723, 7.685, 11.471], [5.578, 6.113, 10.87], [1.704, 4.509, 10.777], [10.291, 7.312, 8.323], [7.688, 7.738, 7.798], [4.943, 3.433, 7.911], [7.995, 1.798, 15.6], [8.811, 6.591, 8.131], [9.366, 3.856, 6.857], [3.839, 0.305, 6.556], [3.814, 7.981, 11.118], [5.399, 0.698, 6.952], [4.411, 2.282, 12.338], [8.736, 5.584, 12.894], [0.422, 6.602, 13.565], [1.987, 9.965, 14.738], [10.093, 6.301, 12.231], [7.393, 4.636, 12.825], [5.242, 8.067, 9.01], [7.194, 4.266, 11.278], [2.101, 3.695, 12.116], [3.756, 8.474, 9.581], [8.5, 3.417, 5.468], [6.584, 8.789, 8.388], [6.316, 0.836, 13.712], [3.796, 6.343, 13.018], [1.533, 9.385, 7.407], [3.312, 3.668, 7.701], [7.314, 9.8, 9.436], [4.321, 10.178, 12.617], [0.505, 9.265, 9.8], [5.182, 1.82, 8.143], [9.495, 1.172, 15.844], [7.5, 3.215, 13.579], [3.853, 2.977, 15.946], [1.046, 8.33, 8.586], [0.628, 9.665, 12.513], [8.533, 9.571, 23.998], [5.035, 0.506, 25.525], [1.854, 6.972, 21.348], [3.297, 8.487, 21.291], [1.526, 9.43, 21.87], [3.453, 5.035, 17.858], [0.002, 3.695, 19.849], [5.192, 5.858, 18.492], [0.026, 8.166, 21.323], [10.281, 5.439, 23.716], [1.529, 4.32, 24.002], [3.283, 0.183, 23.713], [3.282, 5.43, 23.707], [8.587, 8.942, 21.594], [10.283, 0.188, 23.705], [1.404, 5.613, 18.441], [0.249, 3.962, 17.43], [6.783, 6.906, 25.098], [1.531, 0.505, 25.526], [2.291, 3.787, 16.685], [1.533, 7.994, 17.885], [1.528, 2.947, 25.476], [1.75, 1.654, 21.072], [3.316, 4.427, 19.932], [5.028, 2.948, 25.48], [6.997, 2.279, 21.146], [3.281, 2.904, 23.52], [4.807, 7.038, 21.315], [6.591, 8.206, 21.367], [8.53, 5.758, 25.532], [3.206, 8.364, 19.312], [1.541, 4.031, 21.962], [7.126, 4.91, 16.042], [8.879, 1.258, 21.208], [10.282, 8.161, 23.519], [6.782, 8.16, 23.515], [8.631, 4.978, 20.082], [10.283, 6.909, 25.104], [5.032, 5.757, 25.521], [6.561, 8.99, 19.578], [10.283, 2.912, 23.518], [6.774, 3.919, 19.912], [3.283, 6.903, 25.095], [3.282, 8.156, 23.511], [10.284, 1.655, 25.1], [6.784, 0.187, 23.708], [6.783, 1.653, 25.103], [3.418, 2.729, 21.433], [5.017, 9.456, 21.899], [8.534, 0.505, 25.526], [1.532, 9.57, 23.997], [3.283, 1.653, 25.104], [10.472, 2.44, 21.475], [4.921, 4.178, 21.951], [8.532, 8.2, 25.471], [5.367, 5.377, 20.442], [5.032, 8.198, 25.469], [8.534, 2.947, 25.473], [5.032, 4.315, 24.001], [6.783, 5.434, 23.71], [8.533, 4.322, 24.003], [7.215, 6.358, 20.648], [0.168, 8.644, 19.364], [8.906, 4.674, 18.101], [1.534, 8.199, 25.47], [5.034, 9.569, 23.997], [5.066, 1.712, 21.173], [1.375, 5.296, 20.454], [1.534, 5.758, 25.527], [7.211, 1.508, 19.276], [6.777, 2.908, 23.522], [8.59, 3.834, 21.77], [7.934, 8.812, 14.862], [10.027, 6.248, 20.733], [5.125, 8.244, 17.693], [8.493, 10.142, 19.24], [8.167, 8.081, 17.265], [9.055, 6.505, 15.516], [6.794, 3.116, 17.595], [4.224, 9.502, 15.684], [4.412, 4.855, 15.763], [0.358, 5.339, 11.163], [5.404, 8.429, 13.542], [2.968, 10.309, 15.913], [3.225, 1.316, 16.027], [7.904, 9.254, 16.307], [3.088, 6.874, 16.978], [10.173, 2.076, 16.983], [9.178, 10.229, 16.602], [0.004, 4.752, 15.712], [2.15, 5.821, 14.82], [2.244, 9.803, 17.173], [4.442, 3.157, 17.553], [0.497, 7.451, 16.347]]}, "structure_after_r2SCAN": {"cell_angstrom": [10.5, 10.5, 31.0], "elements": "O O Si O Si Si Si O O O O Si O O O O O O O Si O Si O Si O Si Si O O Si O Si O O O O O Si O O Si O Si Si O O Si O O O O Si Si O O O Si O Si O O O O O O O O Si O Si Si O Hf O O Hf O Hf O O Hf O Hf O O O O O Hf Hf O O Hf O O O O Hf O O Hf O O O O O O O Hf Hf O O O O Hf O Hf O Hf Hf O O Hf Hf Hf O O Hf O O Hf O Hf O O O O Hf O Hf O O O O O O Pr Pr O Pr Pr O O O Pr P O P O O O O Pr O O O", "tags": "0111000110110110100101010110110110111100010001011111101100011000100111012211111112222121122112112121121111221221212222211222112122222111221121211111111111111111111111", "positions_angstrom": [[1.367, 3.552, 9.499], [3.127, 5.421, 10.527], [6.701, 5.116, 10.035], [5.967, 2.484, 15.32], [2.68, 0.043, 7.704], [1.785, 3.06, 8.002], [7.221, 2.867, 6.387], [2.242, 1.3, 12.927], [9.1, 10.184, 11.335], [1.906, 1.447, 7.936], [7.012, 8.714, 11.878], [1.403, 0.129, 13.582], [5.672, 4.278, 9.091], [7.16, 9.691, 16.498], [6.469, 5.185, 13.588], [3.459, 10.0, 9.05], [6.225, 6.954, 15.49], [0.466, 3.497, 7.077], [2.461, 7.602, 9.029], [3.234, 2.557, 12.936], [6.526, 1.433, 5.986], [6.288, 5.37, 15.217], [8.234, 2.994, 7.74], [7.51, 9.958, 11.024], [9.153, 5.465, 7.01], [4.146, 6.348, 11.395], [7.2, 1.954, 14.427], [6.089, 9.77, 7.22], [6.59, 0.797, 11.221], [5.526, 0.802, 12.426], [8.081, 5.749, 9.328], [10.35, 9.168, 11.289], [3.49, 3.169, 14.411], [5.876, 3.805, 6.6], [10.667, 0.788, 14.425], [9.934, 7.617, 11.573], [5.682, 6.092, 10.881], [1.85, 4.448, 10.784], [10.291, 7.312, 8.323], [7.688, 7.738, 7.798], [4.943, 3.433, 7.911], [8.401, 1.649, 15.535], [8.811, 6.591, 8.131], [9.366, 3.856, 6.857], [3.839, 0.305, 6.556], [3.849, 7.954, 11.111], [5.399, 0.698, 6.952], [4.7, 2.216, 12.333], [8.96, 5.46, 12.913], [0.679, 6.444, 13.633], [2.358, 9.873, 14.681], [10.315, 6.225, 12.306], [7.663, 4.462, 12.749], [5.242, 8.067, 9.01], [7.338, 4.192, 11.208], [2.377, 3.637, 12.092], [3.756, 8.474, 9.581], [8.5, 3.417, 5.468], [6.584, 8.789, 8.388], [6.629, 0.666, 13.693], [3.994, 6.332, 13.007], [1.533, 9.385, 7.407], [3.312, 3.668, 7.701], [7.314, 9.8, 9.436], [4.527, 10.115, 12.689], [0.505, 9.265, 9.8], [5.182, 1.82, 8.143], [9.902, 1.029, 15.802], [7.902, 3.016, 13.437], [4.327, 2.799, 15.898], [1.046, 8.33, 8.586], [0.894, 9.611, 12.463], [9.322, 9.135, 23.906], [5.824, 0.071, 25.433], [2.62, 6.658, 21.188], [4.056, 8.18, 21.18], [2.285, 9.07, 21.797], [4.082, 4.837, 17.805], [0.711, 3.384, 19.726], [5.858, 5.608, 18.41], [0.768, 7.82, 21.251], [11.07, 5.003, 23.624], [2.318, 3.884, 23.91], [4.072, -0.253, 23.621], [4.071, 4.995, 23.615], [9.336, 8.595, 21.521], [11.072, -0.248, 23.613], [2.068, 5.377, 18.413], [0.862, 3.71, 17.39], [7.572, 6.471, 25.006], [2.32, 0.069, 25.434], [2.86, 3.527, 16.731], [2.172, 7.796, 17.834], [2.318, 2.512, 25.384], [2.502, 1.316, 20.937], [4.036, 4.137, 19.867], [5.817, 2.513, 25.388], [7.747, 1.921, 20.934], [4.07, 2.469, 23.428], [5.535, 6.721, 21.176], [7.35, 7.859, 21.263], [9.319, 5.323, 25.44], [3.914, 8.214, 19.208], [2.292, 3.652, 21.869], [7.608, 4.751, 15.916], [9.651, 0.888, 21.005], [11.071, 7.726, 23.427], [7.571, 7.724, 23.423], [9.347, 4.664, 20.019], [11.072, 6.473, 25.012], [5.822, 5.322, 25.429], [7.288, 8.65, 19.482], [11.072, 2.476, 23.426], [7.498, 3.611, 19.789], [4.072, 6.468, 25.003], [4.072, 7.721, 23.419], [11.073, 1.22, 25.008], [7.573, -0.248, 23.616], [7.572, 1.218, 25.011], [4.171, 2.379, 21.313], [5.793, 9.101, 21.82], [9.323, 0.07, 25.434], [2.321, 9.135, 23.905], [4.072, 1.218, 25.012], [11.219, 2.082, 21.347], [5.695, 3.804, 21.85], [9.321, 7.765, 25.38], [6.072, 5.046, 20.345], [5.821, 7.763, 25.377], [9.324, 2.511, 25.382], [5.821, 3.88, 23.909], [7.572, 4.999, 23.618], [9.322, 3.887, 23.912], [7.934, 6.006, 20.597], [0.803, 8.37, 19.313], [9.54, 4.514, 18.019], [2.324, 7.763, 25.378], [5.823, 9.134, 23.905], [5.809, 1.368, 20.991], [2.094, 4.961, 20.394], [2.324, 5.322, 25.435], [7.953, 1.223, 19.075], [7.566, 2.473, 23.431], [9.348, 3.436, 21.662], [8.682, 8.498, 14.753], [10.752, 5.905, 20.724], [5.769, 8.004, 17.596], [9.222, 9.778, 19.118], [8.725, 7.891, 17.194], [9.566, 6.236, 15.544], [7.368, 2.944, 17.475], [4.562, 9.246, 15.652], [4.863, 4.709, 15.739], [0.528, 5.268, 11.212], [5.576, 8.273, 13.493], [3.362, 10.146, 15.858], [3.731, 1.132, 15.94], [8.46, 9.001, 16.151], [3.701, 6.698, 16.947], [10.608, 1.899, 16.941], [9.624, 10.076, 16.552], [0.596, 4.501, 15.676], [2.551, 5.679, 14.857], [2.609, 9.692, 17.122], [5.036, 2.948, 17.485], [1.113, 7.177, 16.348]]}, "notes_on_the_results": {"known_limit": "Where our DFT code holds a lanthanide's 4f shell in the core, it uses pslibrary's PAW files with an added f projector. That projector was set by agreement with VASP, so a repeat in VASP isn't wholly independent. "}, "run_times": ["melt and quench of 2 cells with the learned potential PET-MAD, 64 runs (166 atoms): 2,110 to 5,185 s each on 4 vCPUs (AMD EPYC, Intel Xeon).", "r²SCAN relaxation in our DFT code, 127 runs (166 atoms): 153 to 1,042 s each on 16 vCPUs (AMD EPYC, Intel Xeon).", "HSE06 single point in our DFT code, 4 runs (166 atoms): 473 to 722 s each on 16 vCPUs (AMD EPYC)."]}